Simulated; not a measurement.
{"formula": "HfCoRhPt", "space_group": "Pmmm", "property": "electric field gradients and quadrupole couplings", "method": {"name": "r²SCAN", "program": "dft", "known_error": "These runs use the DFT code's usual PAW data, as the ground state did."}, "notes": ["The gradients are for atoms at rest. Vzz is the tensor's principal value of largest size. A coupling is the size of eQVzz/h, for the isotope's tabulated quadrupole moment Q (Stone, IAEA, INDC(NDS)-0833, 2021).", "Spin–orbit coupling is left out, which can move the gradients at and beside Hf and Pt. In our tests it moved some heavy elements' by next to nothing, and Bi's in Bi₂Se₃ by over half.", "We haven't compared a gradient at Pt with measurement, so the known error doesn't cover it.", "The gradients are those of the magnetic state, whose order, uneven filling of the orbitals or slight distortion can give a site a gradient or an asymmetry that the structure's symmetry forbids. Where it makes a site's atoms differ, the largest is given. An NQR line leaves out the hyperfine field of that order, which would split it.", "The remaining notes are on the crystal's structure and ground state.", "r²SCAN puts the magnetic metals Cr, Fe and Co too low in energy beside many of their compounds, so one that has been made can seem unstable, most of all where that element is among its competing phases.", "r²SCAN can give a metal moments that are too large, or that the real one lacks, and can choose the wrong order."], "caution": "Some of these results are doubtful; see the notes after them.", "structure": {"cell": {"a": 3.798, "b": 3.969, "c": 3.959}, "sites": [["Hf", "1a", 0, 0, 0], ["Co", "1g", 0, 0.5, 0.5], ["Rh", "1f", 0.5, 0.5, 0], ["Pt", "1d", 0.5, 0, 0.5]], "relaxed_in": "r²SCAN", "starting_structure": "a calculated one from the Alexandria database"}, "values": {"sites": {"Hf": {"Vzz_1e21_V_per_m2": -3.09, "asymmetry": 0.91, "isotope": "177Hf", "quadrupole_coupling_size_MHz": 252, "highest_NQR_line_MHz": 49.2}, "Co": {"Vzz_1e21_V_per_m2": 3.55, "asymmetry": 0.27, "isotope": "59Co", "quadrupole_coupling_size_MHz": 36.1, "highest_NQR_line_MHz": 7.67}, "Rh": {"Vzz_1e21_V_per_m2": -5.98, "asymmetry": 0.83}, "Pt": {"Vzz_1e21_V_per_m2": 14.9, "asymmetry": 0.96, "Vzz_axis": "along a"}}}, "ground_state": {"method": "r²SCAN", "program": "dft", "energy_above_hull_meV_per_atom": 20, "magnetic_order": "ferromagnetic"}, "notes_on_the_results": {"notes": ["By Löwdin's projections in the DFT code, Pt's d orbitals hold 8.94 electrons, and dxy + dx²−y² − (dxz + dyz)/2 − dz² is −0.01, with z along the axis of Vzz. These counts move charge from anions to cations, so they compare only between sites with like neighbours, and to about 0.03 electron. A positive imbalance makes Vzz more positive, but uneven p orbitals, which aren't counted, often outweigh it.", "The gradient at Pt is what is left of large parts that cancel.", "At Hf, Co and Rh, a coarser mesh of k-points may change the gradient by up to a quarter, or by 0.04 × 10²¹ V/m² where it is small.", "Where the asymmetry is near 1, Vzz's sign and axis say little."]}, "run_times": {"this_property": ["r²SCAN single point with electric field gradients (4 atoms, 16,758 k-points, spin-polarised): 5.0 min on 16 vCPUs (Intel Xeon).", "r²SCAN single point with electric field gradients on a coarser k-mesh as a check (4 atoms, 6,656 k-points, spin-polarised): 67 s on 16 vCPUs (Intel Xeon).", "r²SCAN single point (4 atoms, 3,456 k-points, spin-polarised): 58 s on 16 vCPUs (AMD EPYC).", "Together these used 1.9 vCPU-hours."]}}